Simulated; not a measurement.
{"formula": "NbZnAl2", "space_group": "I-4m2", "property": "plasma frequency and Fermi velocity", "method": {"name": "r²SCAN", "program": "The DFT code and BoltzTraP2 26.3.1", "known_error": "In our tests on 28 metals, its plasma frequencies missed the measured ones by 13% in the median and were mostly too high, most of all in the magnets Fe and FeSn, at 1.7 and 2.6 times the measured."}, "notes": ["BoltzTraP2 interpolated the bands from 330 irreducible k-points. The sums over the Fermi surface are at 300 K, without spin–orbit coupling. The plasma frequency is Drude's, unscreened. All electrons are taken to have one mean free path λ, which isn't calculated. Correlations that make electrons heavier are left out."], "structure": {"cell": {"a": 3.765, "c": 8.807}, "sites": [["Nb", "2a", 0, 0, 0], ["Zn", "2c", 0, 0.5, 0.25], ["Al", "2b", 0, 0, 0.5], ["Al", "2d", 0, 0.5, 0.75]], "relaxed_in": "r²SCAN", "starting_structure": "a calculated one from the Alexandria database"}, "values": {"plasma_frequency_eV": 4.27, "rms_fermi_velocity_1e5_m_per_s": 5.56, "resistivity_times_mean_free_path_1e-16_ohm_m2": 15.6, "lowest_plasma_frequency_eV": 4.2, "highest_plasma_frequency_eV": 4.4, "resistivity_times_mean_free_path_along_best_axis_1e-16_ohm_m2": 14.3, "resistivity_times_mean_free_path_along_worst_axis_1e-16_ohm_m2": 16.3}, "ground_state": {"method": "r²SCAN", "program": "dft", "energy_above_hull_meV_per_atom": 95, "magnetic_order": "none"}, "notes_on_the_results": {"notes": ["The plasma frequency is 4.20 eV in the ab plane and 4.40 along c, with a root mean square of 4.27. On their own k-mesh, these sums have 0.35 states per eV and atom at the Fermi level.", "The resistivity times λ is 16.3 × 10⁻¹⁶ Ω m² in the ab plane and 14.3 along c, with a harmonic mean of 15.6."]}, "run_times": {"this_property": ["r²SCAN single point with band energies, 3 runs (4 atoms, 864 k-points): from 14 s (bands at 114 k-points) to 26 s (bands at 320 k-points) on 4 vCPUs (Intel Xeon), summing to 54 s.", "BoltzTraP2, band interpolation and Boltzmann transport, 2 runs (4 atoms, 4 bands): 4 s (114 irreducible k-points) and 4 s (330 irreducible k-points) on 4 vCPUs (AMD EPYC).", "Together these used 4.1 vCPU-minutes."]}}